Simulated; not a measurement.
{"formula": "Rb2MnU3O11", "space_group": "R-3c", "property": "lattice thermal conductivity", "of": {"temperature_K": 300}, "method": {"name": "the phonons' Boltzmann equation with three-phonon, four-phonon and isotope scattering but none by spins, and wave-like tunnelling between branches, on forces from r²SCAN+U", "program": "The DFT code, phono3py 4.13 and FourPhonon 1.3, with our own scripts for the force constants", "known_error": "In our test of r²SCAN near 300 K on 44 crystals that are bonded in three dimensions, it lay typically 13% above single crystals' measured values and 50% above polycrystals', and one in ten was off by a factor of 2. None of those was a metal or a magnet, or held hydrogen."}, "notes": ["The conductivity is a mean over directions, for the perfect lattice as it is at 0 K, whether or not that survives to this temperature.", "The force constants were fitted to the forces in 44 randomly displaced supercells, with Born charges found by perturbation theory with PBEsol+U, on the crystal as relaxed in that, with a U of 3.9 eV on Mn.", "The forces are those of the ferromagnetic state that was calculated, at 0 K. Heat that the spins carry is left out, and so is their scattering of phonons. That scattering would lower the lattice's part, above all where the spins are disordered. In our test at 300 K, MnF₂, MnO and MnTe, and NiO and Fe₂O₃ with a U, came out at 0.7 to 1.4 times their measured conductivities, but Cr₂O₃ at 3.4 times.", "The strongest bonds set the cubic forces' share, which says little of a loosely held atom.", "The carriers' medians are weighted by the heat that each mode carries, and that of the free path needn't be the product of the other two. These medians follow whichever modes still carry the heat, so more scattering can raise them.", "Branches are counted from the lowest at each wavevector.", "The phonons' mesh has 147 wavevectors, and a listed mode's share of the heat is that of all its equivalent wavevectors together. The modes nearest Γ also stand for the longer waves that the mesh misses, so their shares, and those of the lowest frequencies, depend on the mesh.", "Tunnelling between branches is in the conductivity, and is left out of the shares of the heat and of the medians.", "The heat capacity and the diffusivity too are the vibrations' alone.", "Wavevectors q are in the reciprocal axes of the conventional cell.", "The vibrations are calculated without spin–orbit coupling, which can shift them with such heavy atoms.", "The remaining notes are on the crystal's structure and ground state.", "In our tests on oxides of divalent Mn or Ni, the gap in r²SCAN with a U was mostly too narrow, by up to 1.8 eV.", "With spin–orbit coupling a gap in r²SCAN+U is usually too narrow, so it needn't be nearer the real one than the gap without.", "r²SCAN+U can choose the wrong magnetic order, or give one to a crystal that really has none."], "caution": "Some of these results are doubtful; see the notes after them.", "values": {"conductivity_W_per_m_K": 2.3, "conductivity_by_axis_W_per_m_K": {"a": 2.2, "b": 2.2, "c": 2.4}, "isotopically_pure_conductivity_W_per_m_K": 2.3, "conductivity_in_100_nm_grains_W_per_m_K": 1.8, "conductivity_by_axis_within_one_100_nm_grain_W_per_m_K": {"a": 1.9, "b": 1.9, "c": 1.8}, "frequency_below_which_heat_is_carried_in_100_nm_grains_cm-1": {"50%": 53, "90%": 487}, "percent_of_heat_by_the_lowest_three_branches_in_100_nm_grains": 49, "lattice_thermal_diffusivity_mm2_per_s": 1.0, "isochoric_heat_capacity_MJ_per_m3_K": 2.27, "heat_carriers": {"median_free_path_nm": 21, "median_speed_km_per_s": 2.3, "median_lifetime_ps": 8.5, "percent_of_heat_capacity_that_carries_half_the_heat": 0.79}, "frequency_below_which_heat_is_carried_cm-1": {"50%": 49, "90%": 349}, "percent_of_heat_by_frequency_cm-1": {"0 to 100": 81, "100 to 200": 7, "200 to 300": 1, "300 to 400": 1, "400 to 500": 2, "500 to 600": 2, "600 to 700": 2, "over 700": 4}, "percent_of_heat_by_branch": {"1": 17, "2": 24, "3": 16, "4": 5, "5": 10, "6": 2, "7 to 102": 25}, "modes_that_carry_the_most_heat": [{"branch": 3, "at": "q = (0, 0, 1)", "equivalent_wavevectors": 2, "frequency_cm-1": 38, "speed_km_per_s": 4.0, "lifetime_ps": 35, "percent_of_heat": 7.1}, {"branch": 3, "at": "q = (1/7, 0, 0)", "equivalent_wavevectors": 6, "frequency_cm-1": 40, "speed_km_per_s": 4.4, "lifetime_ps": 11, "percent_of_heat": 6.2}, {"branch": 2, "at": "q = (1/7, 0, 0)", "equivalent_wavevectors": 6, "frequency_cm-1": 20, "speed_km_per_s": 2.6, "lifetime_ps": 25, "percent_of_heat": 5.1}, {"branch": 5, "at": "q = (1/7, 0, 1)", "equivalent_wavevectors": 6, "frequency_cm-1": 53, "speed_km_per_s": 4.0, "lifetime_ps": 8.5, "percent_of_heat": 3.8}, {"branch": 2, "at": "q = (0, 1/7, 1)", "equivalent_wavevectors": 6, "frequency_cm-1": 31, "speed_km_per_s": 2.4, "lifetime_ps": 22, "percent_of_heat": 3.6}, {"branch": 1, "at": "q = (1/7, 0, 0)", "equivalent_wavevectors": 6, "frequency_cm-1": 20, "speed_km_per_s": 2.4, "lifetime_ps": 20, "percent_of_heat": 3.4}, {"branch": 2, "at": "q = (1/7, 0, 1)", "equivalent_wavevectors": 6, "frequency_cm-1": 32, "speed_km_per_s": 2.4, "lifetime_ps": 20, "percent_of_heat": 3.3}, {"branch": 5, "at": "q = (0, 1/7, 1)", "equivalent_wavevectors": 6, "frequency_cm-1": 53, "speed_km_per_s": 3.9, "lifetime_ps": 7.3, "percent_of_heat": 3.2}], "heat_capacity_weighted_anharmonic_linewidth_percent_of_frequency": 2.9, "cubic_forces_at_classical_thermal_displacements_percent_of_harmonic": 14, "four_phonon_percent_of_heat_carrying_phonons_scattering": 8, "tunnelling_percent_of_conductivity": 17}, "structure": {"cell": {"a": 6.861, "c": 37.662}, "sites": [["Rb", "12c", 0, 0, 0.1729], ["Mn", "6b", 0, 0, 0], ["U", "18e", 0.3672, 0, 0.25], ["O", "12c", 0, 0, 0.0953], ["O", "18e", 0.7486, 0, 0.25], ["O", "36f", 0.0225, 0.2734, 0.5336]], "relaxed_in": "r²SCAN+U (U = 1.7 eV on Mn and 1 eV on uranium)", "starting_structure": "a measured one from the Crystallography Open Database"}, "ground_state": {"method": "r²SCAN+U", "program": "dft", "energy_above_hull_meV_per_atom": 0, "magnetic_order": "ferromagnetic"}, "notes_on_the_results": {"notes": ["The conductivity would be 7% higher without four-phonon scattering, and unchanged in the relaxation-time approximation.", "Our own correction for the longest sound waves, which phono3py's mesh samples poorly, gives 15% of the conductivity.", "The grains' walls are taken to scatter every phonon. The conductivity in grains includes 0.39 W/(m K) of tunnelling, which was calculated again with the walls' scattering added to the modes' widths. The values by axis within one grain include tunnelling.", "Tunnelling isn't calculated again for the mean values without four-phonon scattering and with one isotope of each element, but is held at 0.39 W/(m K).", "By the fitted force constants, the lowest optical mode at Γ is 49 cm⁻¹, moving the atoms mostly perpendicular to c, with 85% of its kinetic energy on U and 15% on O; and the lowest mode of the waves that double the cell, at q = (0, 0, 3/2), is 32 cm⁻¹, moving the atoms mostly perpendicular to c, with 69% of its kinetic energy on U, 15% on O and 13% on Rb. Under 40 cm⁻¹ the fit can be off by tens of cm⁻¹, and can hide a weak instability. A mode can be low because its atoms are heavy, so these shares needn't show which atom is held most loosely.", "A separate calculation of its harmonic spectrum, by frozen waves, found no imaginary mode at its own wavevectors.", "The remaining notes are on the crystal's structure and ground state.", "The ground state's band edges weren't searched for again with spin–orbit coupling, so its gap with that may be too wide."]}, "run_times": {"this_property": ["Drawing of randomly displaced supercells: 2 s on 4 vCPUs (AMD EPYC).", "r²SCAN+U single point, 42 runs (spin-polarised): from 4.6 min (102 atoms, 6 k-points) to 59 min (170 atoms, 6 k-points) on 16 vCPUs, summing to 13 h.", "r²SCAN+U single point, 6 runs (2×2×2 k-mesh, spin-polarised): from 6.7 min (136 atoms) to 18 min (170 atoms) on 32 vCPUs (AMD EPYC), summing to 63 min.", "PBEsol+U single point (34 atoms, 25 k-points, spin-polarised): 49 s on 4 vCPUs (AMD EPYC).", "PBEsol+U single point (34 atoms, 100 k-points, spin-polarised): 43 s on 16 vCPUs (AMD EPYC).", "PBEsol+U relaxation (34 atoms, 25 k-points, spin-polarised, 7 steps): 65 s on 16 vCPUs (AMD EPYC).", "PBEsol+U single point with band energies, 2 runs (34 atoms, 100 k-points, spin-polarised): 54 s (bands at 27 k-points) and 55 s (bands at 16 k-points) on 16 vCPUs (AMD EPYC).", "PBEsol+U DFPT permittivity and Born charges with their ground state (34 atoms, 32 k-points, 256-point k-mesh for the field's response in a reduced basis, spin-polarised): 12 min on 32 vCPUs (AMD EPYC).", "phono3py and FourPhonon, phonon Boltzmann transport with three-phonon scattering and randomly sampled four-phonon processes, after a fit of force constants to given forces (34 atoms, 147 three-phonon q-points): 4.5 min on 16 vCPUs (AMD EPYC).", "Together these used 248 vCPU-hours."]}}